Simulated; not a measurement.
{"formula": "Bi6O8S", "space_group": "R-3", "property": "Seebeck coefficient against doping and temperature", "of": {"carriers": "holes"}, "method": {"name": "Boltzmann equation at a constant relaxation time, on r²SCAN's bands with spin–orbit coupling", "program": "The DFT code and BoltzTraP2 26.3.1"}, "notes": ["BoltzTraP2 interpolated the bands from 205 k-points that symmetry leaves distinct, and misses further points near the edges by about 1 meV.", "Each mass is that of one parabolic band with as many holes and the same conductivity or Seebeck coefficient.", "The values without an axis are for grains of all orientations side by side.", "While one sign of carrier conducts, the coefficient depends on how the relaxation time changes with energy, and not on its length. The second set of values has scattering in proportion to the density of states, which in doped crystals missed measurements by more, nearly always falling short, and sometimes had the wrong sign.", "Doping only moves the Fermi level in the static crystal's bands, which is crude at 10²¹ per cm³. Phonon drag and polarons are left out, and whether the crystal can be so doped or so heated isn't calculated.", "The remaining notes are on the crystal's structure and ground state.", "With spin–orbit coupling a gap in r²SCAN is usually too narrow, so it needn't be nearer the real one than the gap without."], "caution": "Some of these results are doubtful; see the notes after them.", "values": {"net_doping_per_cm3": [1e+18, 1e+19, 1e+20, 1e+21], "seebeck_coefficient_microvolt_per_K": {"300 K": [682, 485, 294, 127], "600 K": [764, 565, 368, 172], "900 K": [793, 595, 396, 197]}, "seebeck_coefficient_with_scattering_by_density_of_states_microvolt_per_K": {"300 K": [566, 370, 191, 78], "600 K": [696, 498, 304, 130], "900 K": [752, 553, 356, 166]}, "seebeck_coefficient_by_axis_microvolt_per_K": {"a": {"300 K": [680, 483, 293, 128], "600 K": [765, 567, 369, 175], "900 K": [794, 596, 398, 198]}, "c": {"300 K": [687, 489, 298, 124], "600 K": [760, 561, 363, 166], "900 K": [790, 592, 394, 195]}}, "conductivity_over_relaxation_time_1e18_per_ohm_m_s": {"300 K": [0.012, 0.12, 1.2, 11], "600 K": [0.01, 0.1, 1.0, 9.3], "900 K": [0.008, 0.08, 0.8, 7.3]}, "conductivity_over_relaxation_time_by_axis_1e18_per_ohm_m_s": {"a": {"300 K": [0.013, 0.13, 1.3, 12], "600 K": [0.011, 0.11, 1.1, 9.8], "900 K": [0.0085, 0.085, 0.85, 7.9]}, "c": {"300 K": [0.011, 0.11, 1.1, 11], "600 K": [0.009, 0.09, 0.89, 8.1], "900 K": [0.007, 0.07, 0.69, 6.3]}}, "fermi_level_below_the_valence_band_top_eV": {"300 K": [-0.13, -0.07, 0.0, 0.08], "600 K": [-0.33, -0.21, -0.09, 0.05], "900 K": [-0.55, -0.37, -0.19, 0.0]}, "conductivity_mass_in_electron_masses": {"300 K": [2.3, 2.3, 2.3, 2.5], "600 K": [2.8, 2.8, 2.8, 3.0], "900 K": [3.5, 3.5, 3.5, 3.8]}, "seebeck_mass_in_electron_masses": {"300 K": [4.3, 4.3, 4.5, 4.8], "600 K": [4.1, 4.0, 4.0, 3.7], "900 K": [3.4, 3.4, 3.4, 3.1]}, "highest_power_factor_over_relaxation_time_1e10_W_per_m_K2_s": {"300 K": 19, "600 K": 28, "900 K": 29}, "doping_at_that_power_factor_per_cm3": {"300 K": 7e+20, "600 K": 9e+20, "900 K": 1e+21}, "seebeck_coefficient_at_that_power_factor_microvolt_per_K": {"300 K": 148, "600 K": 185, "900 K": 197}, "gap_of_these_bands_eV": 2.15}, "structure": {"cell": {"a": 6.885, "c": 20.487}, "sites": [["Bi", "18f", 0.0004, 0.3203, 0.428], ["O", "6c", 0, 0, 0.404], ["O", "18f", 0.0529, 0.6417, 0.8002], ["S", "3a", 0, 0, 0]], "relaxed_in": "r²SCAN", "starting_structure": "a calculated one from the Alexandria database"}, "ground_state": {"method": "r²SCAN", "program": "dft", "energy_above_hull_meV_per_atom": 26, "magnetic_order": "none"}, "notes_on_the_results": {"notes": ["The bands have a gap of 2.15 eV, against a gap of 2.39 eV without spin–orbit coupling.", "Within 0.3 eV of their top, the valence bands have maxima at Γ (one valley) and at Γ (one valley, 0.04 eV lower).", "The highest power factor is sought among the dopings of 10¹⁷ to 10²¹ per cm³ that give the coefficient the carriers' own sign, and leave the Fermi level within 0.5 eV of the gap. At 900 K it is still rising at one of those limits.", "The remaining notes are on the crystal's structure and ground state.", "The crystal's relaxation moved far from the starting structure.", "Without spin–orbit coupling, a wide gap in r²SCAN of an oxide of Bi is typically within about 10% of the measured edge of absorption."], "on_the_method": {"known_error": "In our only tests with gaps over 1 eV in r²SCAN, on three oxides and TiCoSb, whose gaps reach 2.2 eV, it fell short of all 14 measured coefficients, typically by a third."}}, "run_times": {"this_property": ["r²SCAN+SOC single point with band energies, 3 runs (15 atoms, 50 k-points): from 17 s (bands at 35 k-points) to 62 s (bands at 178 k-points) on 16 vCPUs (AMD EPYC), summing to 96 s.", "BoltzTraP2, band interpolation and Boltzmann transport (15 atoms, 10 bands, 205 irreducible k-points): 4 s on 4 vCPUs (AMD EPYC).", "BoltzTraP2, band interpolation and search for valleys (15 atoms, 10 bands, 205 irreducible k-points): 3 s on 4 vCPUs (AMD EPYC).", "Together these used 26 vCPU-minutes."]}}